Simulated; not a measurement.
{"formula": "Ba3Ta6Si4O26", "space_group": "P-62m", "property": "vacancy", "of": {"defect": "Si vacancy", "charge": 0}, "method": {"name": "r²SCAN supercell, relaxed in a fixed cell", "program": "dft", "known_error": "In 25 pure metals the vacancy's energy was 0.3 eV from the measured one on average and up to 1.1 eV off, and five vacancies other than O's in compounds with a gap were 0.2 to 1.1 eV too low; no alloy or metallic compound was checked, and of magnetic compounds only two oxides, whose O vacancies were 0.3 and 0.9 eV too high."}, "notes": ["It is in a supercell of 117 atoms that repeats every 11.9 Å.", "In the compound the chemical potential of Si is at most its element's, and wherever it is lower, the vacancy costs less by as much.", "Only the neutral defect was calculated, though in a crystal with a gap a charged one may cost less.", "The values leave out spin–orbit coupling.", "The remaining notes are on the crystal's structure and ground state.", "In a wide-gap oxide of Ti, V, Nb, Ta, Mo or W, the gap in r²SCAN is typically 0 to 15% below the measured edge of absorption, by our tests."], "caution": "Some of these results are doubtful; see the notes after them.", "structure": {"cell": {"a": 9.034, "c": 7.737}, "sites": [["Ba", "3f", 0.3972, 0, 0], ["Ta", "6i", 0.7618, 0, 0.256], ["Si", "4h", "1/3", "2/3", 0.2933], ["O", "2d", "1/3", "2/3", 0.5], ["O", "3f", 0.773, 0, 0], ["O", "3g", 0.7197, 0, 0.5], ["O", "6i", 0.1786, 0, 0.2676], ["O", "12l", 0.1826, 0.6948, 0.2151]], "relaxed_in": "r²SCAN", "starting_structure": "a measured one from the Crystallography Open Database"}, "values": {"formation_energy_with_its_atom_put_in_its_element_eV": 13.1, "element_as": "Si (space group Fd-3m)", "change_of_net_moment_muB": 0.0}, "ground_state": {"method": "r²SCAN", "program": "dft", "energy_above_hull_meV_per_atom": 0, "magnetic_order": "none"}, "notes_on_the_results": {"notes": ["Those differ slightly, which adds to the error of any difference between the runs, and can by itself fail a check.", "With no atom moved, it would take 18.26 eV in a run without spin, and perhaps far less with spin.", "Relaxing moves the nearest atoms: 4 O by between 0.35 Å inwards and 0.26 Å outwards. That counts only the distance from the site, and the whole move is up to 1.99 Å. The distances that shorten by 0.4 Å or more, to under 3.6 Å, are 2 O–O from 2.64 to 1.45 Å, 1 O–Ta from 4.41 to 3.04 Å, 1 O–Si from 4.09 to 2.65 Å, 1 O–O from 4.79 to 2.95 Å, 1 O–O from 4.12 to 3.06 Å, 1 O–O from 5.12 to 3.32 Å and 1 more, which may include new bonds.", "The crystal's gap in r²SCAN is 3.63 eV, and the vacancy leaves 2.0 electrons in it, about 1.0 eV above the valence band. Further filled levels lie up to about 0.2 eV above the valence band.", "A learned potential (PET-OMat) gave DFT its first guess. It also pushed the atoms around this vacancy to look for other minima, and the lowest that it reached in that way led DFT to the form that counts. Such a search can miss a still lower one. Five further starting structures for DFT had a new bond or two between the vacancy's anions, or one anion moved into the empty site. Those gave no clearly lower form. Also relaxed: the same site from a starting structure with an anion in the empty site, 0.12 eV higher (its largest move is O's 2.97 Å, its shortest new contact is O–O at 1.42 Å and its highest filled level lies about 1.2 eV above the valence band); the same site from a starting structure with bonded anions, 0.83 eV higher (its largest move is O's 2.09 Å and its shortest new contact is O–O at 1.43 Å); the same site from a starting structure with an anion in the empty site, 1.48 eV higher (its largest move is O's 1.67 Å, its shortest new contact is O–O at 1.45 Å and its highest filled level lies about 1.1 eV above the valence band); the same site from the undistorted crystal, 1.71 eV higher; the same site from a starting structure with bonded anions, 2.01 eV higher."]}, "run_times": {"this_property": ["The learned potential PET-OMat, relaxations of a supercell with a vacancy (116 atoms, 1 defect position): 3.2 min on 16 vCPUs (AMD EPYC).", "r²SCAN relaxation in a fixed cell, 10 runs (4 k-points): from 55 s (116 atoms, 12 steps) to 3.0 min (116 atoms, spin-polarised, 7 steps) on 16 vCPUs, summing to 15 min.", "r²SCAN single point, 18 runs: from 15 s (116 atoms, 4 k-points) to 4.1 min (116 atoms, 3×3×3 k-mesh) on 16 vCPUs, summing to 20 min.", "r²SCAN single point (39 atoms, 12 k-points): 16 s on 4 vCPUs (Intel Xeon).", "r²SCAN single point (116 atoms, 4 k-points, spin-polarised): 6.4 min on 16 vCPUs (Intel Xeon).", "Together these used 12 vCPU-hours.", "Its runs, timed or not, include those on the perfect crystal, but not any shared ones behind its element's energy."]}}